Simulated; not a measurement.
{"film": "amorphous InGaZnO₄ of low density (5.24 g/cm³)", "defect": "an oxygen vacancy", "method": "Plane-wave PAW DFT in VASP 6.6.1, with the potentials In_d, Ga_d_GW, Zn, O and H, at 450 eV, in a periodic amorphous cell of about 72 metal atoms, made self-consistent at the one k-point (¼, ¼, ¼). Each run begins with a rough one in PBEsol, which in a charged cell gives a BRMIX warning, as it starts from neutral atoms. Every run is a single point at a structure that r²SCAN relaxed in our DFT code, in a cell that a learned potential had quenched. A defect's structure is a minimum from a search about one site. It needn't be the lowest there, nor its charge the stable one. The cell has one defect for about 100 O, and a uniform background cancels any charge. Its O are matched to the perfect film's by the least movement, which also names any vacant site, and a distance from the defect is from the nearest of that site and its H. r²SCAN and LAK are meta-GGAs, and HSE06 is a screened hybrid. A hyperfine coupling, as ESR or ENDOR sees it, is between the cell's one unpaired electron and a nucleus, with the atoms at rest, scalar relativity and no spin–orbit coupling. It has an isotropic (Fermi contact) part and a dipolar one, and its principal values include both. The core's polarisation is included for O, and left out for the metals. The nuclear g-factors are 5.586 for ¹H, −0.758 for ¹⁷O, 1.231 for ¹¹⁵In, 1.344 for ⁶⁹Ga and 0.350 for ⁶⁷Zn, from PySCF's table. An atom's spin is that within its own sphere, so the atoms' spins add up to less than one, and H's small sphere holds only about 37% of a neutral H atom's. The spread is the share of the atoms over which the spin lies, by the participation ratio of their spins' sizes. The pattern's standard deviation is that in field of all the ESR lines together, resolved splittings included, from the couplings of all the cell's In, Ga and H, taken as those isotopes, over all directions, at a g of 2 and in a much greater field. It isn't one line's width, and where one nucleus gives most of it, ESR may see separate lines. In, Ga and Zn count as bonded to O within 2.65, 2.35 and 2.5 Å, and to H within 2.45, 2.2 and 2.25, and H to O within 1.3.", "film's_making": "The film is modelled by 8 cubic, periodic and stoichiometric cells of 168 atoms, with no surface and no hydrogen of their own. A learned potential cooled each from a melt, at 10 K/ps from 1,900 to 700 K, in a swollen box that it then released, which left it less dense, with wider voids. r²SCAN relaxed the cells to zero pressure, though a cube keeps a shear stress of about 1 GPa, and aged them: it put a vacancy (neutral, and +2) or a proton at each O, or a hydride beside each metal atom, relaxed, undid that and relaxed again, and kept any form that was over 0.04 eV lower with no O–O or metal–metal bond. A wider search can still find lower ones. A sputtered or ALD film isn't made so, and its structure may differ.", "known_errors": "Such a form is almost never the stable one, and many sites have none. Of about 2,100, 99% lay over the mean of the two neighbouring charges in HSE06, and a neutral H atom by 1.7 to 3.2 eV. In eight small radicals in r²SCAN, each element's largest principal values were on average within 3% of those of PySCF with all electrons. In another, whose spin lies in a p orbital of O, r²SCAN's isotropic part there was 50% too large, and HSE06's 4%. At a Zn with spin in its d shell, the core's term that is left out can exceed the isotropic coupling. In six defects' cells in r²SCAN, four k-points moved the largest isotropic coupling by at most 3%, though in three the gap closed, so a larger cell, which wasn't tried, might not hold the electron so. LAK's and HSE06's values are at r²SCAN's structure, and would differ at their own. No second code has repeated a film.", "lab_check": "Against the largest principal values at ten nuclei, of interstitial Zn in ZnSe, H in CaF₂, muonium in MgO and the radicals ZnH, GaO and InO, HSE06's median miss was 5%, with eight within 30%, which passes our bars of 15% and three quarters. r²SCAN's was 5%, and LAK's 6%. But the only Ga and In among them, in GaO and InO, were 46 and 68% too small in HSE06, 30 and 44% in r²SCAN, and 10 and 12% in LAK. We found no measured coupling of a vacancy, or in a film.", "series": "Hyperfine couplings: oxygen vacancies in amorphous InGaZnO₄ of low density (5.24 g/cm³)", "cell": {"name": "cell 4, site 95", "atoms_with_no_defect": "In24 Ga24 Zn24 O96", "side_Å": 13.5, "film's_density_g/cm³": 5.24}, "charge": "+1", "metals_about_the_vacant_site_in_the_perfect_film": "InGaZn", "atoms_within_4_Å_of_the_defect_or_described_below,_by_their_numbers_in_this_cell,_xyz_in_Å": "the vacant site: 0.00 0.00 0.00; In 8: 1.48 -0.99 0.30; Zn 67: -2.01 -0.43 -0.55; O 163: 1.98 1.26 0.50; O 87: -1.37 0.70 -1.88; O 112: 0.97 -1.15 2.31; Ga 29: 0.76 2.47 1.16; In 23: 0.05 2.25 -2.02; O 91: -0.12 1.67 2.54; O 108: -0.27 3.14 -0.17; Ga 45: -0.12 -0.08 3.30; O 125: -2.38 -2.34 -0.71; O 104: -3.35 -0.26 0.91; O 161: 3.31 -1.18 -0.79; O 117: 1.73 1.37 -2.87; O 77: 2.01 -3.16 0.69; In 11: 1.31 -3.26 2.73; Zn 66: 3.33 1.71 1.68; In 14: 1.24 4.54 3.79", "electrons": "one more than O²⁻, OH⁻, H⁻ and H₂ need", "spin's_spread": {"r²SCAN": 0.029, "LAK": 0.03, "HSE06": 0.024}, "atom_with_the_most_spin_in_its_sphere": {"r²SCAN": "In 8", "LAK": "In 8", "HSE06": "In 8"}, "nuclei,_which_are_any_H_and_the_atoms_with_the_most_spin_or_contact_density": [{"nucleus": "¹¹⁵In of atom 8", "neighbours": "O at 2.08, 2.14, 2.26 and 2.31 Å; nearest metal Zn at 3.21 Å", "from_the_defect_Å": 1.8, "in_the_perfect_film": "O at 2.08, 2.10, 2.11, 2.20 and 2.21 Å; nearest metal Ga at 2.90 Å", "moved_from_there_Å": 0.43, "spin_in_s,_p_and_d": {"r²SCAN": "0.156 0.088 0.002", "LAK": "0.164 0.091 -0.001", "HSE06": "0.185 0.087 0.005"}, "isotropic_coupling_MHz": {"r²SCAN": 4880, "LAK": 4872, "HSE06": 5254}, "principal_values_MHz": {"r²SCAN": [4790, 4791, 5059], "LAK": [4778, 4779, 5058], "HSE06": [5157, 5159, 5446]}}, {"nucleus": "¹⁷O of atom 112", "neighbours_(and_how_many_O_each_metal_has)": "Ga at 1.82 Å (4 O), In at 2.08 Å (4 O), In at 2.18 Å (6 O)", "from_the_defect_Å": 2.75, "in_the_perfect_film": "Ga at 1.82 Å (4 O), In at 2.08 Å (5 O), In at 2.14 Å (6 O)", "moved_from_there_Å": 0.26, "spin_in_s,_p_and_d": {"r²SCAN": "0.006 0.059 0.000", "LAK": "0.006 0.062 0.000", "HSE06": "0.006 0.059 0.000"}, "isotropic_coupling_MHz": {"r²SCAN": -49.2, "LAK": -50.6, "HSE06": -51.5}, "principal_values_MHz": {"r²SCAN": [-37.4, -37.5, -72.8], "LAK": [-39.1, -39.3, -73.4], "HSE06": [-39.5, -39.6, -75.5]}}, {"nucleus": "¹⁷O of atom 161", "neighbours_(and_how_many_O_each_metal_has)": "In at 2.09 Å (4 O), Zn at 2.13 Å (5 O), In at 2.14 Å (4 O), Zn at 2.15 Å (4 O)", "from_the_defect_Å": 3.6, "in_the_perfect_film": "In at 2.09 Å (4 O), Zn at 2.09 Å (5 O), In at 2.10 Å (5 O), Zn at 2.18 Å (4 O)", "moved_from_there_Å": 0.07, "spin_in_s,_p_and_d": {"r²SCAN": "0.006 0.052 0.000", "LAK": "0.006 0.056 0.000", "HSE06": "0.007 0.052 0.000"}, "isotropic_coupling_MHz": {"r²SCAN": -55.9, "LAK": -55.9, "HSE06": -58.9}, "principal_values_MHz": {"r²SCAN": [-45.4, -45.8, -76.4], "LAK": [-45.7, -46.6, -75.5], "HSE06": [-48.0, -48.4, -80.1]}}, {"nucleus": "⁶⁷Zn of atom 67", "neighbours": "O at 1.86, 1.96 and 1.98 Å; nearest metal Zn at 2.87 Å", "from_the_defect_Å": 2.13, "in_the_perfect_film": "O at 1.91, 1.96, 1.99 and 2.09 Å; nearest metal Zn at 2.90 Å", "spin_in_s,_p_and_d": {"r²SCAN": "0.002 0.005 0.007", "LAK": "0.000 0.004 0.009", "HSE06": "0.002 0.005 0.005"}, "isotropic_coupling_MHz": {"r²SCAN": 7.0, "LAK": -0.3, "HSE06": 8.5}, "principal_values_MHz": {"r²SCAN": [4.5, 6.2, 10.2], "LAK": [-1.1, -3.2, 3.4], "HSE06": [6.2, 7.6, 11.7]}}, {"nucleus": "⁶⁷Zn of atom 66", "neighbours": "O at 1.85, 1.86 and 2.00 Å; nearest metal Ga at 2.72 Å", "from_the_defect_Å": 4.1, "in_the_perfect_film": "O at 1.89, 1.94, 2.01 and 2.02 Å; nearest metal Ga at 2.76 Å", "moved_from_there_Å": 0.74, "spin_in_s,_p_and_d": {"r²SCAN": "0.005 0.003 0.000", "LAK": "0.005 0.003 0.000", "HSE06": "0.005 0.003 0.000"}, "isotropic_coupling_MHz": {"r²SCAN": 23.9, "LAK": 22.5, "HSE06": 21.5}, "principal_values_MHz": {"r²SCAN": [23.4, 23.5, 24.9], "LAK": [21.9, 22.1, 23.5], "HSE06": [21.0, 21.1, 22.5]}}, {"nucleus": "¹¹⁵In of atom 11", "neighbours": "O at 2.12, 2.14, 2.16, 2.18, 2.26 and 2.42 Å; nearest metal In at 3.16 Å", "from_the_defect_Å": 4.45, "in_the_perfect_film": "O at 2.11, 2.14, 2.15, 2.17, 2.24 and 2.44 Å; nearest metal In at 3.14 Å", "moved_from_there_Å": 0.08, "spin_in_s,_p_and_d": {"r²SCAN": "0.003 0.000 0.000", "LAK": "0.002 0.000 0.000", "HSE06": "0.003 0.000 0.000"}, "isotropic_coupling_MHz": {"r²SCAN": 84.2, "LAK": 66.2, "HSE06": 74.3}, "principal_values_MHz": {"r²SCAN": [83.2, 83.6, 85.9], "LAK": [65.1, 65.7, 67.6], "HSE06": [73.3, 73.7, 76.0]}}, {"nucleus": "¹¹⁵In of atom 14", "neighbours": "O at 2.02, 2.08, 2.12 and 2.15 Å; nearest metal Zn at 3.28 Å", "from_the_defect_Å": 6.05, "in_the_perfect_film": "O at 2.02, 2.07, 2.11 and 2.17 Å; nearest metal Zn at 3.26 Å", "moved_from_there_Å": 0.08, "spin_in_s,_p_and_d": {"r²SCAN": "0.001 0.000 0.000", "LAK": "0.001 0.000 0.000", "HSE06": "0.001 0.000 0.000"}, "isotropic_coupling_MHz": {"r²SCAN": 43.0, "LAK": 33.6, "HSE06": 24.7}, "principal_values_MHz": {"r²SCAN": [42.7, 42.8, 43.4], "LAK": [33.3, 33.4, 34.1], "HSE06": [24.4, 24.5, 25.1]}}], "ESR_pattern's_standard_deviation_mT": {"whole": {"r²SCAN": 501.0, "LAK": 500.1, "HSE06": 539.4}, "without_the_nucleus_that_adds_most": {"r²SCAN": 11.9, "LAK": 9.2, "HSE06": 9.3}}, "run_times": ["r²SCAN single point with spin, and hyperfine couplings, in VASP (167 atoms): 3,164 s on 16 vCPUs (Intel Xeon).", "LAK single point with spin, and hyperfine couplings, in VASP (167 atoms): 2,304 s on 16 vCPUs (Intel Xeon).", "HSE06 single point with spin, and hyperfine couplings, in VASP (167 atoms): 3,883 s on 32 vCPUs (Intel Xeon)."]}